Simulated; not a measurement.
{"material": "amorphous SiO₂/largely crystalline HfO₂ with an oxide layer of 50% Ra and 50% Th", "family": "dipole layers between amorphous silica and largely crystalline hafnia", "design": {"dopant": "Ra", "codopant": "Th", "share": 50}, "added_cations_1e14_per_cm2": {"Ra": 3.63, "Th": 3.63}, "method": "Learned potentials made this structure. NEP89 quenched the two films, and PET-MAD relaxed them, and then, with every mass set to 25 u, melted the middle of the stack at 5000 K, held it at 3200 K for 4.5 ps, cooled it to 1400 K in 9 ps and then to 100 K, and relaxed it. r²SCAN at 500 eV (PAW, Γ point, dipole correction) then relaxed it for up to 12 steps, towards 0.12 eV/Å. Atoms tagged 0 stayed where the potentials put them, and those tagged 2 moved as one body. The undoped stacks' and crystalline oxides' values were calculated beforehand in the DFT code, with the same PAW files. A threshold shift is the vacuum step of a blank, which is the same stack with a layer of HfO₂, less this stack's.", "check_against_measurements": "This method missed its check: for six elements, differences between mean shifts were 0.32 V off, where 0.25 was allowed and predicting no change gives 0.44. That supports a large change's direction, and not its size. The other quantities are unchecked. No measured shift was compared for Ra. No measured shift was compared for Th.", "limits": "There is no silicon channel, gate metal or fixed charge, and the layer was put at the interface by hand. The potentials have no explicit long-range electrostatics. PET-MAD's energies favour large dipoles more than r²SCAN's do, so it probably exaggerates differences between layers. The slab's free faces can set its gap. The melt's height is fixed by an assumed volume for each oxide, which the added thickness mostly repeats.", "note": "This is one small glass. Its step scatters from glass to glass by 0.6 to 1.2 V, depending on the layer, so only the mean of many is a prediction. A state's shares are as the DFT code divides it among the atoms, and another division would give other shares.", "zero_of_the_shifts": "The blank only adds HfO₂ to HfO₂, which should shift nothing, yet its vacuum step lies 0.26 ± 0.05 V from that of the stack with no layer, for an unknown cause. So the zero of these shifts is unsure by about that much, and those from the blank were mostly more negative than the measured ones.", "threshold_shift_of_all_cells_V": {"mean": -0.759, "standard_error": 0.076, "cells": 128, "mean_from_the_stack_with_no_layer": -0.494}, "r2SCAN": {"vacuum_step_hafnia_less_silica_eV": 0.871, "slab_gap_eV": 3.069, "highest_filled_state_shares": {"O": 0.95, "Si": 0.0, "Hf": 0.05, "Ra": 0.0, "Th": 0.0}, "lowest_empty_state_shares": {"O": 0.65, "Si": 0.33, "Hf": 0.0, "Ra": 0.01, "Th": 0.01}, "threshold_shift_V": -2.39, "largest_force_left_eV_per_angstrom": 0.948, "dopants": {"Ra": {"effective_coordination_number": 6.01, "oxygen_bond_angstrom": 2.815, "share_of_its_oxygens_on_Si": 0.32, "share_of_its_oxygens_on_Hf": 0.76}, "Th": {"effective_coordination_number": 6.07, "oxygen_bond_angstrom": 2.35, "share_of_its_oxygens_on_Si": 0.17, "share_of_its_oxygens_on_Hf": 0.83}}, "Si_O_Si_bridges": 44, "oxygens_on_one_Si": 8, "O_O_bonds": 0}, "structure_from_the_learned_potentials": {"cell_angstrom": [10.5, 10.5, 30.0], "elements": "O Si O Si O O O Si O O Si Si O O Si Si O Si O Si O O O O O O Si O O Si Si O Si O O O O O O O O O Si O Si Si Si Si O O O O O O O O Si Si O O O O Si Si O O Si O O O O Si O O Hf O Hf O O O O O O O Hf Hf O Hf O O O O O O O O O O O Hf O Hf O O O Hf Hf O Hf O Hf O O O O Hf O O O O O Hf Hf Hf O Hf O Hf O O O O O Hf Hf O Hf Hf Hf O Hf O Hf O Ra O Ra Th O Ra Ra O Th O Th O Th O O O O O O O", "tags": "10011010111001110001011000111001110010000001100101111000100010110011111012112111111111122212211122222221211122212221212122211111222121122221112211111111111111111111", "positions_angstrom": [[5.269, 1.445, 12.042], [8.084, 5.656, 6.59], [2.458, 1.23, 7.786], [1.233, 2.326, 10.992], [3.982, 6.045, 9.904], [4.621, 7.228, 5.495], [2.19, 3.053, 9.885], [8.967, 0.831, 7.174], [5.22, 8.867, 17.001], [4.397, 0.469, 14.569], [3.291, 3.663, 12.537], [7.81, 8.662, 6.792], [7.625, 8.585, 8.425], [5.662, 8.097, 10.465], [3.043, 6.282, 11.202], [6.534, 9.159, 9.618], [8.011, 5.58, 8.219], [2.859, 3.557, 5.757], [8.404, 7.239, 6.263], [5.259, 8.023, 12.088], [5.014, 1.647, 7.233], [4.614, 9.487, 12.423], [10.25, 3.01, 11.148], [6.356, 9.006, 6.16], [0.539, 3.223, 7.955], [4.599, 8.04, 7.959], [5.824, 2.679, 11.181], [8.294, 6.801, 10.622], [3.905, 7.075, 12.311], [5.016, 5.669, 5.909], [3.93, 6.607, 8.385], [7.312, 9.98, 10.806], [1.257, 7.406, 9.202], [2.477, 5.005, 12.022], [9.648, 1.973, 6.226], [4.716, 5.544, 7.487], [1.087, 0.807, 10.453], [10.43, 6.488, 8.943], [6.643, 5.344, 5.825], [5.637, 10.237, 8.748], [2.336, 6.854, 8.143], [2.965, 3.714, 7.369], [6.07, 1.26, 8.38], [7.37, 3.168, 11.465], [5.236, 0.291, 13.143], [10.417, 3.417, 6.436], [4.815, 8.59, 6.429], [8.62, 10.092, 11.774], [9.85, 0.458, 8.469], [9.772, 9.539, 10.777], [8.883, 9.23, 13.123], [2.196, 2.432, 12.312], [1.734, 7.121, 10.723], [3.967, 4.629, 5.162], [7.546, 1.38, 7.733], [0.984, 8.976, 9.034], [8.985, 9.364, 14.773], [3.644, 0.997, 6.644], [3.87, 9.921, 6.214], [9.304, 4.615, 6.205], [4.674, 3.75, 11.629], [1.226, 3.705, 5.454], [8.858, 6.456, 9.252], [8.861, 2.722, 12.022], [8.76, 9.914, 6.387], [3.258, 1.998, 5.398], [0.18, 10.235, 9.645], [6.699, 0.099, 13.746], [5.838, 2.278, 9.617], [6.363, 7.494, 13.062], [8.866, 1.124, 12.159], [2.073, 2.758, 8.321], [1.313, 7.895, 21.121], [3.314, 9.083, 23.016], [2.478, 6.582, 18.422], [8.846, 7.596, 21.107], [1.562, 7.968, 23.301], [9.73, 10.156, 20.034], [10.177, 2.463, 18.991], [1.069, 2.567, 16.538], [8.561, 2.882, 16.833], [6.627, 7.685, 19.107], [5.077, 2.612, 21.152], [1.596, 5.215, 19.697], [3.308, 1.598, 20.635], [1.098, 9.23, 19.518], [10.152, 8.294, 15.149], [10.313, 0.056, 24.404], [8.561, 4.153, 24.83], [5.06, 4.152, 24.838], [1.826, 7.283, 16.605], [8.564, 1.347, 24.779], [1.564, 9.407, 24.828], [4.972, 8.048, 21.144], [1.525, 2.679, 21.174], [1.747, 0.28, 20.552], [10.312, 9.083, 23.015], [8.561, 9.405, 24.83], [5.062, 6.596, 24.781], [3.314, 5.303, 24.406], [10.309, 1.306, 22.82], [3.314, 0.052, 24.407], [1.559, 6.597, 24.773], [3.065, 2.502, 18.839], [1.558, 1.348, 24.777], [10.42, 1.449, 20.782], [0.041, 6.296, 20.733], [0.297, 7.346, 18.85], [6.812, 0.054, 24.406], [3.315, 3.833, 23.015], [8.561, 2.717, 23.304], [8.536, 2.128, 21.21], [6.808, 3.834, 23.017], [3.314, 1.306, 22.824], [5.063, 9.404, 24.834], [1.429, 3.554, 18.312], [6.807, 6.557, 22.824], [6.938, 5.045, 18.123], [6.81, 9.085, 23.014], [2.88, 8.688, 18.791], [10.312, 6.555, 22.82], [8.561, 7.968, 23.304], [6.811, 5.302, 24.408], [10.199, 6.93, 16.711], [4.968, 5.811, 15.756], [8.334, 8.596, 19.524], [10.278, 4.878, 17.588], [4.871, 8.764, 19.366], [1.565, 4.155, 24.83], [3.314, 6.556, 22.823], [5.066, 1.347, 24.783], [6.733, 0.934, 16.792], [8.564, 6.594, 24.774], [6.018, 10.112, 15.656], [8.554, 4.028, 18.645], [10.313, 3.831, 23.015], [5.062, 7.966, 23.305], [1.564, 2.717, 23.303], [10.313, 5.303, 24.403], [7.255, 10.288, 19.431], [6.676, 1.363, 20.601], [9.093, 5.003, 20.25], [5.061, 2.716, 23.307], [6.811, 1.308, 22.823], [5.171, 3.164, 17.095], [7.14, 2.555, 19.093], [1.879, 10.452, 15.703], [9.997, 3.774, 15.429], [4.746, 0.281, 19.998], [5.676, 5.499, 20.677], [8.615, 6.394, 13.088], [8.728, 8.051, 17.635], [8.91, 0.794, 17.619], [2.649, 4.855, 17.202], [6.608, 6.919, 16.869], [0.704, 5.563, 14.93], [2.933, 5.862, 15.052], [8.606, 5.92, 15.845], [7.582, 8.813, 15.433], [9.044, 3.543, 13.378], [9.409, 0.308, 15.373], [0.444, 10.162, 17.779], [3.502, 3.826, 14.119], [4.4, 6.633, 18.65]]}, "structure_after_r2SCAN": {"cell_angstrom": [10.5, 10.5, 30.0], "elements": "O Si O Si O O O Si O O Si Si O O Si Si O Si O Si O O O O O O Si O O Si Si O Si O O O O O O O O O Si O Si Si Si Si O O O O O O O O Si Si O O O O Si Si O O Si O O O O Si O O Hf O Hf O O O O O O O Hf Hf O Hf O O O O O O O O O O O Hf O Hf O O O Hf Hf O Hf O Hf O O O O Hf O O O O O Hf Hf Hf O Hf O Hf O O O O O Hf Hf O Hf Hf Hf O Hf O Hf O Ra O Ra Th O Ra Ra O Th O Th O Th O O O O O O O", "tags": "10011010111001110001011000111001110010000001100101111000100010110011111012112111111111122212211122222221211122212221212122211111222121122221112211111111111111111111", "positions_angstrom": [[5.873, 1.642, 12.417], [8.084, 5.656, 6.59], [2.458, 1.23, 7.786], [1.395, 2.273, 11.008], [4.031, 6.126, 9.916], [4.621, 7.228, 5.495], [2.281, 3.028, 9.864], [8.967, 0.831, 7.174], [6.41, 8.565, 16.96], [5.51, 0.322, 14.719], [3.581, 3.668, 12.399], [7.81, 8.662, 6.792], [7.625, 8.585, 8.425], [5.736, 8.147, 10.535], [3.047, 6.342, 11.188], [6.603, 9.213, 9.648], [8.011, 5.58, 8.219], [2.859, 3.557, 5.757], [8.404, 7.239, 6.263], [5.201, 8.132, 12.11], [5.014, 1.647, 7.233], [4.82, 9.702, 12.422], [10.463, 3.005, 11.196], [6.356, 9.006, 6.16], [0.539, 3.223, 7.955], [4.599, 8.04, 7.959], [6.163, 2.705, 11.216], [8.344, 6.591, 10.722], [3.759, 7.343, 12.23], [5.016, 5.669, 5.909], [3.93, 6.607, 8.385], [7.395, 10.046, 10.771], [1.244, 7.41, 9.199], [2.7, 4.985, 11.96], [9.648, 1.973, 6.226], [4.716, 5.544, 7.487], [1.162, 0.77, 10.457], [10.43, 6.488, 8.943], [6.643, 5.344, 5.825], [5.637, 10.237, 8.748], [2.336, 6.854, 8.143], [2.965, 3.714, 7.369], [6.07, 1.26, 8.38], [7.684, 3.274, 11.464], [5.904, 0.196, 13.143], [10.417, 3.417, 6.436], [4.815, 8.59, 6.429], [8.69, 10.021, 11.956], [9.85, 0.458, 8.469], [9.702, 9.537, 10.706], [9.622, 9.072, 12.979], [2.442, 2.438, 12.276], [1.69, 7.061, 10.707], [3.967, 4.629, 5.162], [7.546, 1.38, 7.733], [0.984, 8.976, 9.034], [9.961, 9.018, 14.56], [3.644, 0.997, 6.644], [3.87, 9.921, 6.214], [9.304, 4.615, 6.205], [4.892, 3.728, 11.392], [1.226, 3.705, 5.454], [8.884, 6.34, 9.328], [9.117, 2.691, 12.122], [8.76, 9.914, 6.387], [3.258, 1.998, 5.398], [0.163, 10.232, 9.672], [7.415, -0.411, 13.28], [6.026, 2.168, 9.703], [6.055, 7.407, 13.235], [9.067, 1.096, 12.175], [2.073, 2.758, 8.321], [2.586, 7.657, 20.932], [4.622, 8.842, 22.883], [3.803, 6.388, 18.348], [10.131, 7.391, 21.014], [2.869, 7.728, 23.169], [10.974, 9.977, 19.823], [11.484, 2.243, 18.831], [2.203, 2.462, 16.266], [9.8, 2.619, 16.667], [7.957, 7.353, 19.057], [6.389, 2.374, 20.992], [2.784, 5.032, 19.474], [4.567, 1.417, 20.469], [2.364, 9.035, 19.312], [11.23, 8.061, 14.895], [11.62, -0.185, 24.271], [9.869, 3.912, 24.698], [6.368, 3.912, 24.705], [3.04, 7.148, 16.574], [9.871, 1.106, 24.646], [2.872, 9.166, 24.695], [6.264, 7.81, 21.034], [2.816, 2.453, 21.068], [3.006, 0.087, 20.339], [11.619, 8.842, 22.882], [9.868, 9.164, 24.697], [6.369, 6.355, 24.648], [4.621, 5.062, 24.274], [11.617, 1.065, 22.687], [4.622, -0.189, 24.274], [2.867, 6.356, 24.64], [4.283, 2.319, 18.675], [2.866, 1.108, 24.644], [11.706, 1.243, 20.634], [1.271, 6.092, 20.598], [1.298, 7.226, 18.761], [8.12, -0.187, 24.274], [4.622, 3.592, 22.883], [9.868, 2.477, 23.172], [9.821, 1.921, 21.07], [8.116, 3.593, 22.884], [4.621, 1.065, 22.692], [6.37, 9.163, 24.701], [2.664, 3.348, 18.015], [8.114, 6.316, 22.692], [8.194, 4.676, 18.022], [8.117, 8.844, 22.882], [4.201, 8.43, 18.77], [11.619, 6.314, 22.687], [9.868, 7.728, 23.171], [8.118, 5.061, 24.276], [11.385, 6.78, 16.523], [6.274, 5.536, 15.517], [9.671, 8.31, 19.371], [11.427, 4.672, 17.436], [6.222, 8.574, 19.307], [2.872, 3.914, 24.697], [4.621, 6.315, 22.69], [6.373, 1.106, 24.65], [7.887, 0.535, 16.583], [9.871, 6.353, 24.641], [7.078, 9.706, 15.55], [9.855, 3.721, 18.567], [11.621, 3.59, 22.882], [6.37, 7.725, 23.172], [2.871, 2.476, 23.17], [11.621, 5.062, 24.27], [8.422, 9.91, 19.373], [7.95, 1.079, 20.488], [10.3, 4.769, 20.147], [6.369, 2.475, 23.174], [8.118, 1.067, 22.69], [6.473, 2.854, 16.952], [8.5, 2.123, 18.896], [2.756, 10.304, 15.327], [11.047, 3.719, 15.236], [6.0, 0.062, 19.895], [7.033, 5.197, 20.593], [8.342, 6.122, 13.273], [9.871, 7.998, 17.365], [10.072, 0.514, 17.454], [3.921, 4.7, 17.032], [7.784, 6.577, 16.915], [1.864, 5.494, 14.97], [4.118, 5.775, 14.988], [9.765, 5.712, 15.722], [8.536, 8.359, 15.126], [9.378, 3.471, 13.49], [10.364, -0.05, 15.215], [1.703, 9.946, 17.563], [4.084, 3.812, 13.909], [5.72, 6.323, 18.471]]}, "run_times": ["melt and quench of 2 cells with the learned potential PET-MAD, 64 runs (164 atoms): 2,146 to 8,077 s each on 4 vCPUs (AMD EPYC, Intel Xeon).", "r²SCAN relaxation, 128 runs (164 atoms): 296 to 2,464 s each on 16 vCPUs (AMD EPYC, Intel Xeon).", "HSE06 single point, 4 runs (164 atoms): 992 to 1,272 s each on 16 vCPUs (Intel Xeon)."]}